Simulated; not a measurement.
{"formula": "Ag2SiAs2", "space_group": "I-42d", "property": "dielectric response", "method": {"name": "r²SCAN perturbation theory, at 0 K", "program": "dft", "known_error": "In our tests against measurements, in r²SCAN, electronic permittivities over 5, in transition metals' compounds, were typically 16% too high (12 crystals)."}, "notes": ["In our tests on crystals that have gaps under 1.5 eV and no Pb or Bi, the electronic permittivity was up to 40% off.", "The indices and the reflectance, at normal incidence, hold well below the gap and above the vibrations, and the polarisability is by Clausius and Mossotti's relation. A single permittivity is a mean over directions, and the single index and the reflectance follow from the mean electronic permittivity. The principal indices are listed lowest first, and the birefringence is their spread.", "Tensors have x along a and y in the plane of a and b, and a Born tensor is that of the atom at its site's listed position, with a row for each direction of the field.", "The listed frequencies are harmonic, at Γ and transverse, with each degenerate set given once, and a negative one is imaginary. Stability away from Γ wasn't calculated."], "caution": "Some of these results are doubtful; see the notes after them.", "structure": {"cell": {"a": 6.812, "c": 8.878}, "sites": [["Ag", "8d", 0.4434, 0.25, 0.125], ["Si", "4a", 0, 0, 0], ["As", "8d", 0.8255, 0.25, 0.125]], "relaxed_in": "r²SCAN", "starting_structure": "a guess, made by putting other elements into another crystal's structure, and relaxing or resizing it with learned potentials"}, "values": {"static_permittivity": null, "electronic_permittivity": 14.0, "ionic_permittivity": null, "refractive_index": 3.74, "principal_refractive_indices": [3.703, 3.703, 3.817], "birefringence": 0.115, "reflectance_below_the_gap": 0.334, "electronic_polarisability_Å3_per_formula_unit": 20.0, "static_permittivity_tensor": null, "electronic_permittivity_tensor": [[13.7, 0, 0], [0, 13.7, 0], [0, 0, 14.6]], "born_charges_e": [{"site": "Ag", "mean": 0.82, "tensor": [[1.08, 0, 0], [0, 0.26, 0.22], [0, 0.34, 1.13]]}, {"site": "Si", "mean": 2.21, "tensor": [[2.54, 0.28, 0], [-0.28, 2.54, 0], [0, 0, 1.55]]}, {"site": "As", "mean": -1.92, "tensor": [[-1.7, 0, 0], [0, -2.17, -0.16], [0, -0.3, -1.9]]}], "infrared_active_frequencies_cm-1": [21, 22, 91, 94, 105, 151, 175, 185, 343, 392, 411], "permittivity_that_each_adds": null, "other_optical_frequencies_cm-1": [-38, 44, 80, 92, 183, 198, 203, 227, 338], "highest_polar_longitudinal_frequency_cm-1": 424}, "ground_state": {"method": "r²SCAN", "program": "dft", "energy_above_hull_meV_per_atom": 56, "magnetic_order": "none"}, "notes_on_the_results": {"notes": ["The least direct gap is only 0.37 eV in r²SCAN, whose gaps are usually too narrow, so the electronic permittivity and the figures that grow with it may be too large. In our tests r²SCAN's ε∞ was 7% above measurement in GaAs, but 29% in Cu₂O, whose band edge has d states.", "The static permittivity is too unsure to count as a result. A vibration at Γ is imaginary, at 38i cm⁻¹, so in r²SCAN the crystal would distort, unless zero-point motion or heat holds it. The ions' response holds only at a minimum. Moving the atoms along the vibration at 38i cm⁻¹ would lower the space group to I-4. As calculated, the static permittivity would be 15.6 in the plane of a and b and 16.6 along c, with a mean of 15.9.", "The lowest optical vibration's kinetic energy is 85% Ag and 15% As, and the highest one's 79% Si and 21% As.", "The remaining notes are on the crystal's structure and ground state.", "In r²SCAN, a gap as narrow as this crystal's is often half the real one, or less."]}, "run_times": {"this_property": ["r²SCAN DFPT Γ-point phonons, permittivity and Born charges with their ground state (10 atoms, 192 k-points, further k-points of its own for the field's response): 2.2 min on 16 vCPUs (Intel Xeon)."]}}